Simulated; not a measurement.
{"formula": "SrCaZr2O6", "space_group": "Cmmm", "property": "refractive index and optical absorption", "method": {"name": "r²SCAN by independent particles, moved to HSE06's gap, without excitons, local fields, phonons or spin–orbit coupling", "program": "dft", "known_error": "In our tests on 54 crystals with direct gaps over 1.2 eV, it missed the refractive index measured below the gap by 3% on average, while Abbe numbers were about a quarter too high, and absorption near the edge was often only half the measured."}, "notes": ["The remaining notes are on the crystal's structure and ground state.", "The gap in r²SCAN is typically 20 to 30% too narrow, by our tests."], "structure": {"cell": {"a": 8.048, "b": 8.118, "c": 4.16}, "sites": [["Sr", "2a", 0, 0, 0], ["Ca", "2b", 0.5, 0, 0], ["Zr", "4f", 0.25, 0.25, 0.5], ["O", "4e", 0.25, 0.25, 0], ["O", "4h", 0.3187, 0, 0.5], ["O", "4j", 0, 0.1853, 0.5]], "relaxed_in": "r²SCAN", "starting_structure": "a calculated one from the Alexandria database"}, "values": {"refractive_index_at_long_wavelengths": 1.98, "electronic_permittivity": 3.94, "refractive_index_at_589_nm": 2.02, "refractive_index_at_589_nm_by_polarisation": {"along a": 2.02, "along b": 2.01, "along c": 2.03}, "birefringence_at_long_wavelengths": 0.018, "birefringence_at_589_nm": 0.018, "abbe_number": 37, "onset_of_direct_absorption_at_1_per_μm_eV": 5.32, "onset_above_band_gap_eV": 0.51, "onset_of_direct_absorption_at_10_per_μm_eV": 5.74, "direct_absorption_at_589_nm_per_μm": 0, "efficiency_of_an_ideal_solar_cell_0.5_μm_thick_by_direct_absorption_percent": 0.0}, "ground_state": {"method": "r²SCAN", "program": "dft", "energy_above_hull_meV_per_atom": 56, "magnetic_order": "none"}, "notes_on_the_results": {"notes": ["Every transition is moved up by 1.03 eV, which makes the least direct gap 4.96 eV, as in HSE06. The band gap in HSE06 is 4.81 eV, and without phonons nothing is absorbed between the two.", "The transition across r²SCAN's least direct gap, at Γ, is weak: its Kane energy 2|p|²/m is 0.02 eV, as a mean over polarisations (0.00 along a, 0.00 along b and 0.06 along c). Several states lie at each end, and the Kane energy is summed over those at one end. The first transition at that point whose mean Kane energy is 1 eV or more lies 0.65 eV higher.", "Direct absorption that is under 1 per μm, but can still matter in a thick piece, begins at the least direct gap of 4.96 eV.", "Some polarisation reaches 1 per μm at 5.27 eV, and at 5.42 eV all of them do, a spread of 0.15 eV. By axis, it is first reached at 5.27 eV along a, 5.42 eV along b and 5.35 eV along c.", "Up to 12 eV, the mean ε₂, smoothed by 0.1 eV, has peaks of 7.0 at 7.9 eV and 5.1 at 10.6 eV.", "The onsets share the error of HSE06's gap. In our tests on crystals other than halides to which it gave 4 to 6 eV, HSE06 missed 14 measured band gaps by 0.4 eV on average, nearly always too narrow, and 28 edges of absorption by as much, either way."]}, "run_times": {"this_property": ["HSE06 single point with band energies (10 atoms, 54 k-points, bands at 5 k-points): 11 s on 16 vCPUs (AMD EPYC).", "r²SCAN single point with independent-particle optics (10 atoms, 128 k-points, 90 bands, k·p interpolation between the k-points): 44 s on 4 vCPUs (AMD EPYC).", "r²SCAN single point with independent-particle optics (10 atoms, 128 k-points, 1 k-point for the optics, 38 empty bands): 15 s on 4 vCPUs (AMD EPYC).", "Together these used 6.9 vCPU-minutes."]}}